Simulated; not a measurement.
{"formula": "La2Cu2Si", "space_group": "C2/m", "property": "plasma frequency and Fermi velocity", "method": {"name": "r²SCAN", "program": "The DFT code and BoltzTraP2 26.3.1", "known_error": "In our tests on 28 metals, its plasma frequencies missed the measured ones by 13% in the median and were mostly too high, most of all in the magnets Fe and FeSn, at 1.7 and 2.6 times the measured."}, "notes": ["BoltzTraP2 interpolated the bands from 2017 irreducible k-points. The sums over the Fermi surface are at 300 K, without spin–orbit coupling. The plasma frequency is Drude's, unscreened. All electrons are taken to have one mean free path λ, which isn't calculated. Correlations that make electrons heavier are left out.", "These are the figures of the magnetic order that is given, and can change much with that order."], "caution": "The crystal's structure or ground state is in some doubt; see the notes after the results.", "values": {"plasma_frequency_eV": 2.07, "rms_fermi_velocity_1e5_m_per_s": 2.33, "resistivity_times_mean_free_path_1e-16_ohm_m2": 29.2, "lowest_plasma_frequency_eV": 1.77, "highest_plasma_frequency_eV": 2.27, "resistivity_times_mean_free_path_along_best_axis_1e-16_ohm_m2": 25.3, "resistivity_times_mean_free_path_along_worst_axis_1e-16_ohm_m2": 38.6, "spin_polarisation_of_current_percent": 2}, "structure": {"cell": {"a": 11.022, "b": 4.192, "c": 11.169, "beta": 116.08}, "sites": [["La", "4i", 0.0999, 0, 0.3941], ["La", "4i", 0.3061, 0, 0.8655], ["Cu", "4i", 0.0395, 0, 0.909], ["Cu", "4i", 0.3942, 0, 0.3838], ["Si", "4i", 0.4217, 0, 0.177]], "relaxed_in": "r²SCAN", "starting_structure": "a calculated one from the Alexandria database"}, "ground_state": {"method": "r²SCAN", "program": "dft", "energy_above_hull_meV_per_atom": 60, "magnetic_order": "ferromagnetic", "kind_of_order_is_decided_in_this_method": false}, "notes_on_the_results": {"notes": ["The plasma frequency is 2.27 eV along b, 2.15 at 12° from the normal to the bc plane and 1.77 at 12° from c, with a root mean square of 2.07.", "The resistivity times λ is 25.3 × 10⁻¹⁶ Ω m² along b, 26.8 at 8° from a and 38.6 at 8° from the normal to the ab plane, with a harmonic mean of 29.2.", "The mean plasma frequency is 1.48 eV for the majority spin and 1.45 eV for the minority spin, which add in squares. In these sums the two spins have 0.40 and 0.30 states per eV and atom, with root-mean-square velocities of 2.20 and 2.48 × 10⁵ m/s. With one relaxation time, the current's spin polarisation is 2%, in favour of the majority spin.", "The remaining notes are on the crystal's structure and ground state.", "The magnetic order is undecided, since the lowest states are too close to rank with confidence. DFT often gives a metal weak moments that the real one lacks, so this one's may not be real."]}, "run_times": {"this_property": ["r²SCAN single point with band energies, 11 runs (10 atoms, 480 k-points, spin-polarised): from 42 s (bands at 111 k-points) to 2.5 min (bands at 320 k-points) on 16 vCPUs, summing to 17 min.", "BoltzTraP2, band interpolation and Boltzmann transport, 4 runs (10 atoms, 13 bands): from 3 s (111 irreducible k-points) to 17 s (2,017 irreducible k-points) on 4 vCPUs (Intel Xeon), summing to 29 s.", "Together these used 4.5 vCPU-hours."]}}